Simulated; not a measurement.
{"formula": "Ta6V7", "space_group": "R-3m", "property": "relaxed structure and formation energy", "method": {"name": "r²SCAN", "program": "dft", "known_error": "On alloys and other crystals with few anions or none in our tests, it missed measured formation enthalpies by 0.05 eV per atom and volumes by 1.5% on average. Its competing phases and elements may have used any of our builds. Put on one zero, their energies agreed within 0.13 meV per atom in nine of ten, but about one magnetic run in fifty ended in another state."}, "notes": ["A learned potential took the relaxation's first steps, and DFT finished it. No distortion of lower symmetry was looked for, except any that an order of spins or orbitals brings, so the crystal may be unstable against one.", "The values with spin–orbit coupling rest on a further run, with no atom moved. All the others leave it out.", "The hull is built from a list of measured and predicted phases of these elements, in the same method. Most of those were relaxed by a learned potential and then loosely by DFT, which in a few left the potential's cell as it was.", "In our tests the cohesive energies of 22 transition metals missed by 0.4 eV per atom on average, and a compound carries its elements' errors in proportion.", "The states at the Fermi level are averaged over about 0.1 eV.", "A label such as Ta1 counts that element's sites, in the structure's order.", "The formation energy is relative to bcc Ta and bcc V.", "Our list of phases has no other structure of this formula, so none was compared."], "values": {"formation_energy_eV_per_atom": -0.092, "energy_above_hull_meV_per_atom": 20, "cohesive_energy_eV_per_atom": 6.28, "band_gap_eV": 0.0, "states_at_fermi_level_per_eV_per_atom": 1.06, "unenhanced_sommerfeld_coefficient_mJ_per_K2_per_mol_of_atoms": 2.51, "density_g_per_cm3": 11.83, "volume_Å3_per_atom": 15.58, "magnetic_order": "none", "formation_energy_with_spin_orbit_eV_per_atom": -0.098, "band_gap_with_spin_orbit_eV": 0.0, "states_at_fermi_level_with_spin_orbit_per_eV_per_atom": 0.97, "dimensions_of_bonding": 3, "is_polar": false, "nearest_neighbours_Å": {"V–V": 2.49, "Ta–Ta": 2.55}, "neighbours": {"Ta1": "9 Ta (3 at 2.89, 3 at 3.16 and 3 at 3.17 Å) and 6 V (3 at 2.94 and 3 at 2.98 Å)", "Ta2": "4 Ta (1 at 2.88 and 3 at 3.06 Å) and 12 V (3 at 2.94, 3 at 2.95 and 6 at 2.96 Å)", "Ta3": "8 Ta (1 at 2.55 and 7 at 2.88 to 3.17 Å) and 6 V at 2.83 Å", "V1": "6 V at 2.53 Å and 6 Ta at 2.94 Å [icosahedron]", "V2": "5 V (2 at 2.49, 2 at 2.52 and 1 at 2.53 Å) and 7 Ta at 2.83 to 2.98 Å [icosahedron]"}, "lowest_mixture_of_other_formulas": [{"formula": "TaV2", "space_group": "P6_3/mmc", "share_of_atoms": 0.808, "formation_energy_eV_per_atom": -0.136, "structure_is_by_analogy": true}, {"formula": "Ta", "space_group": "P-42_1m", "share_of_atoms": 0.192, "formation_energy_eV_per_atom": -0.01, "lies_below_the_elements_reference": true, "structure_is_from": "the Materials Project"}], "energy_above_that_mixture_meV_per_atom": 20}, "structure": {"cell": {"a": 5.014, "c": 27.91}, "sites": [["Ta", "6c", 0, 0, 0.1672], ["Ta", "6c", 0, 0, 0.3513], ["Ta", "6c", 0, 0, 0.4543], ["V", "3a", 0, 0, 0], ["V", "18h", 0.1657, 0.8343, 0.7408]], "relaxed_in": "r²SCAN", "before_relaxation": {"source": "a calculated one from the Open Quantum Materials Database", "space_group": "R-3m", "cell": {"a": 5.017, "c": 27.994}, "sites": [["Ta", "6c", 0, 0, 0.1671], ["Ta", "6c", 0, 0, 0.3509], ["Ta", "6c", 0, 0, 0.4539], ["V", "3a", 0, 0, 0], ["V", "18h", 0.1655, 0.8345, 0.7408]]}}, "notes_on_the_results": {"notes": ["The TaV₂ in the mixture lies 15 meV per atom below a measured form, which is in space group Fd-3m (COD 1527465).", "The relaxed crystal is itself among the listed phases, one from OQMD.", "No lower state came from starting with parallel or opposed spins."]}, "run_times": {"relaxation_and_ground_state": ["The learned potential PET-OMat, first guess at the structure, which DFT may not use (13 atoms): 14 s on 4 vCPUs (AMD EPYC).", "r²SCAN single point, 8 runs (13 atoms): from 10 s (196 k-points, light settings) to 23 s (196 k-points, spin-polarised, light settings) on 4 vCPUs (AMD EPYC), summing to 2.5 min.", "r²SCAN single point, 5 runs (spin-polarised, light settings): from 13 s (13 atoms, 196 k-points) to 33 s (26 atoms, 100 k-points) on 16 vCPUs, summing to 1.9 min.", "r²SCAN relaxation (13 atoms, 242 k-points, 6 steps): 12 s on 16 vCPUs (AMD EPYC).", "r²SCAN single point with band energies (13 atoms, 256 k-points, bands at 150 k-points): 18 s on 16 vCPUs (AMD EPYC).", "r²SCAN single point with density of states (13 atoms, 108 k-points, 864-point k-mesh for the density of states): 12 s on 16 vCPUs (Intel Xeon).", "r²SCAN+SOC single point with density of states (13 atoms, 108 k-points, 864-point k-mesh for the density of states): 29 s on 16 vCPUs (AMD EPYC).", "Together these used 61 vCPU-minutes."]}}